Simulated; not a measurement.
{"formula": "Cs4EuCl6", "space_group": "R-3c", "property": "magnetic ordering temperature, exchange couplings and magnons", "method": {"name": "r²SCAN+U (U = 5.4 eV on Eu) linear response, with a classical Monte Carlo", "program": "The DFT code and UppASD 6.0.2", "known_error": "In our tests its ordering temperature was within a fifth of the measured one for two antiferromagnetic insulators of Eu, but up to nearly twice it for two ferromagnetic ones and for MnF₂, and 14 to 41% too low for 9 of 12 insulators of 3d elements."}, "notes": ["These values belong to the calculated collinear order, which may well not be the real one, and another order would have others.", "The spins are turned slightly, with all the electrons free to relax, and the energy is mapped on E = −Σ J e·e over pairs of unit vectors, so a positive J favours parallel spins.", "The response is on a k-mesh of 27 points, with 232 empty bands and a smearing of 0.05 eV.", "The remaining notes are on the crystal's structure and ground state.", "r²SCAN can make the volume of a compound of divalent Eu 5% too small.", "r²SCAN puts europium's filled 4f states too high, so the real gap may be much wider than r²SCAN's.", "r²SCAN+rVV10 can choose the wrong magnetic order, or give one to a crystal that really has none."], "caution": "Some of these results are doubtful; see the notes after them.", "values": {"curie_temperature_K": null}, "structure": {"cell": {"a": 13.028, "c": 16.606}, "sites": [["Cs", "6a", 0, 0, 0.25], ["Cs", "18e", 0.3702, 0, 0.25], ["Eu", "6b", 0, 0, 0], ["Cl", "36f", 0.0258, 0.1898, 0.4]], "relaxed_in": "r²SCAN+rVV10", "starting_structure": "a guess, made by putting other elements into another crystal's structure, and relaxing or resizing it with learned potentials"}, "ground_state": {"method": "r²SCAN+rVV10", "program": "dft", "energy_above_hull_meV_per_atom": 7, "magnetic_order": "ferromagnetic", "kind_of_order_is_decided_in_this_method": false}, "notes_on_the_results": {"notes": ["In this calculation it is an insulator. Its spins are Eu 6.95 μB, with what they induce around them.", "No coupling reaches 0.01 meV, so its spins are as good as free, and there are no values.", "In our tests this response put near neighbours' couplings up to about 4 meV too far in favour of the order that it started from. With couplings as weak as these, that can decide whether the order is stable, and raise its temperature and its magnons' energies and speeds.", "The remaining notes are on the crystal's structure and ground state.", "The magnetic order is undecided, since the lowest states are too close to rank with confidence. The spins lie 8.0 Å or more apart and hardly couple, so they would be paramagnetic at all but the lowest temperatures."]}, "run_times": {"this_property": ["r²SCAN+U single point (22 atoms, 3×3×3 k-mesh, spin-polarised, light settings): 12 s on 16 vCPUs (Intel Xeon).", "r²SCAN+U single point with exchange couplings (22 atoms, 3×3×3 k-mesh, spin-polarised): 79 s on 16 vCPUs (AMD EPYC).", "Together these used 24 vCPU-minutes."]}}